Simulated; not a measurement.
{"formula": "C2H5Cd2N5O8S2", "space_group": "P-1", "property": "relaxed structure and formation energy", "method": {"name": "r²SCAN+rVV10", "program": "dft", "known_error": "On molecular and organic crystals with hydrogen in our tests, none with a Hubbard U, it put 14 formation energies 0.1 eV per atom below their measured enthalpies, and made volumes 5% too small, on average. Its competing phases and elements may have used any of our builds. Put on one zero, their energies agreed within 0.13 meV per atom in nine of ten, but about one magnetic run in fifty ended in another state."}, "notes": ["The hull is built from a list of measured and predicted phases of these elements, in the same method. Most of those were relaxed by a learned potential and then loosely by DFT, which in a few left the potential's cell as it was.", "The formation energy leaves out zero-point energy, which matters with so much hydrogen, and in our tests those of compounds rich in N–H bonds lay 0.06 to 0.19 eV per atom below their measured enthalpies.", "An organic compound can lie far above the hull and still keep, since its bonds change only over high barriers.", "The groups are judged by their atoms' distances, and leave out bonds to metals.", "A label such as Cd1 counts that element's sites, in the structure's order.", "The formation energy is relative to hcp Cd, graphite, O₂ molecules, N₂ molecules, H₂ molecules and orthorhombic S₈.", "Our list of phases has no other structure of this formula, so none was compared.", "The gap in r²SCAN+rVV10 is typically 20 to 30% too narrow, by our tests."], "values": {"formation_energy_eV_per_atom": -0.888, "energy_above_hull_meV_per_atom": 81, "cohesive_energy_eV_per_atom": 4.33, "band_gap_eV": 3.14, "gap_is_direct": false, "least_direct_gap_eV": 3.29, "density_g_per_cm3": 3.45, "volume_Å3_per_atom": 10.35, "magnetic_order": "none", "covalent_groups_of_non_metals_per_formula_unit": {"C2H5N5": 1, "SO4": 2}, "dimensions_of_bonding": 3, "is_polar": false, "nearest_neighbours_Å": {"N–H": 1.01, "C–N": 1.32, "O–S": 1.45, "Cd–N": 2.19}, "neighbours": {"Cd1 and Cd2": "5 O at 2.22 to 2.38 Å and 1 N at 2.19 to 2.25 Å [more O from 2.99 Å]", "C1 and C2": "3 N at 1.32 to 1.36 Å", "O1, O3, O7 and O8": "1 S at 1.47 to 1.48 Å and 1 Cd at 2.22 to 2.38 Å (S–O–Cd 124 to 135°)", "O2, O4 and O6": "1 S at 1.49 to 1.50 Å and 2 Cd at 2.29 to 2.38 Å", "O5": "1 S at 1.45 Å", "N1": "1 H at 1.02 Å, 1 C at 1.34 Å and 1 N at 1.39 Å (C–N–N 109°)", "N2": "1 C at 1.32 Å, 1 N at 1.39 Å (C–N–N 104°) and 1 Cd at 2.25 Å", "N3 and N4": "2 H at 1.01 Å (115 to 118° apart) and 1 C at 1.33 to 1.34 Å", "N5": "2 C at 1.35 and 1.36 Å (105° apart) and 1 Cd at 2.19 Å", "H1, H3 and H4": "1 N at 1.01 to 1.02 Å, facing 1 O at 2.06 to 2.21 Å (N–H···O 143 to 169°)", "H2": "1 N at 1.01 Å, facing 1 O at 1.86 Å (N–H···O 160°)", "H5": "1 N at 1.01 Å, facing 1 O at 2.54 Å (N–H···O 114°)", "S1 and S2": "4 O at 1.45 to 1.50 Å"}, "shortest_distances_of_other_pairs_Å": {"Cd–Cd": 3.51}, "lowest_mixture_of_other_formulas": [{"formula": "(NH4)2SO4", "space_group": "Pna2_1", "share_of_atoms": 0.391, "formation_energy_eV_per_atom": -0.92, "structure_is_from": "the Materials Project"}, {"formula": "CdCO3", "space_group": "R-3c", "share_of_atoms": 0.312, "formation_energy_eV_per_atom": -1.547, "structure_is_from": "the Materials Project"}, {"formula": "N2", "space_group": "P4_2/mnm", "share_of_atoms": 0.156, "formation_energy_eV_per_atom": -0.047, "structure_is_from": "the Materials Project"}, {"formula": "CO2", "space_group": "Pa-3", "share_of_atoms": 0.062, "formation_energy_eV_per_atom": -1.384, "structure_is_from": "the Materials Project"}, {"formula": "CdS", "space_group": "P6_3mc", "share_of_atoms": 0.042, "formation_energy_eV_per_atom": -0.786, "structure_is_from": "the Materials Project"}, {"formula": "S", "share_of_atoms": 0.036}], "energy_above_that_mixture_meV_per_atom": 81}, "measured": ["Measured at an unlisted temperature: a = 6.659 Å, b = 9.233 Å, c = 9.716 Å, α = 65.84°, β = 73.30° and γ = 71.08° (Paul et al., Crystal Growth & Design, 2010; COD 4502012). The relaxed volume is 2.1% smaller. In the measured cell, the relaxed fractional coordinates put every atom but H within 0.14 Å of its measured place, and every H within 0.37 Å. A measured place of H is often rough, above all where it was found with X-rays, which hardly see H and put it too near the atom that it is bonded to.", "Measured: volume 10.57 Å³/atom (293 K, diffraction)."], "structure": {"cell": {"a": 6.623, "b": 9.181, "c": 9.653, "alpha": 65.75, "beta": 72.8, "gamma": 70.84}, "sites": [["Cd", "2i", 0.1301, 0.2143, 0.3972], ["Cd", "2i", 0.3258, 0.3976, 0.6612], ["C", "2i", 0.2448, 0.0946, 0.9769], ["C", "2i", 0.2434, 0.3044, 0.0245], ["O", "2i", 0.0153, 0.7595, 0.3551], ["O", "2i", 0.046, 0.5006, 0.3319], ["O", "2i", 0.1957, 0.963, 0.5727], ["O", "2i", 0.2386, 0.6772, 0.6358], ["O", "2i", 0.2694, 0.6828, 0.1431], ["O", "2i", 0.3426, 0.5372, 0.4009], ["O", "2i", 0.4863, 0.8226, 0.4169], ["O", "2i", 0.4909, 0.2312, 0.3188], ["N", "2i", 0.1864, 0.0629, 0.1297], ["N", "2i", 0.1834, 0.1978, 0.1618], ["N", "2i", 0.26, 0.9936, 0.9049], ["N", "2i", 0.258, 0.4568, 0.9972], ["N", "2i", 0.2825, 0.2462, 0.9075], ["H", "2i", 0.1155, 0.9719, 0.2114], ["H", "2i", 0.263, 0.8741, 0.9707], ["H", "2i", 0.2389, 0.4933, 0.0866], ["H", "2i", 0.3338, 0.0206, 0.7924], ["H", "2i", 0.3594, 0.5086, 0.9011], ["S", "2i", 0.1687, 0.6239, 0.3055], ["S", "2i", 0.3619, 0.8079, 0.5757]], "relaxed_in": "r²SCAN+rVV10", "before_relaxation": {"source": "a measured one from the Crystallography Open Database", "space_group": "P-1", "cell": {"a": 6.659, "b": 9.233, "c": 9.716, "alpha": 65.84, "beta": 73.3, "gamma": 71.08}, "sites": [["Cd", "2i", 0.1314, 0.2167, 0.3954], ["Cd", "2i", 0.3278, 0.4014, 0.6606], ["C", "2i", 0.2443, 0.1032, 0.9754], ["C", "2i", 0.2437, 0.3105, 0.0229], ["O", "2i", 0.0058, 0.7531, 0.3643], ["O", "2i", 0.0477, 0.5038, 0.3247], ["O", "2i", 0.1973, 0.963, 0.562], ["O", "2i", 0.2399, 0.6783, 0.6396], ["O", "2i", 0.2584, 0.6952, 0.1491], ["O", "2i", 0.3357, 0.5388, 0.4023], ["O", "2i", 0.4802, 0.8153, 0.4158], ["O", "2i", 0.4912, 0.2215, 0.3292], ["N", "2i", 0.1883, 0.0702, 0.1266], ["N", "2i", 0.1876, 0.204, 0.159], ["N", "2i", 0.2629, 0.9997, 0.9046], ["N", "2i", 0.264, 0.4598, 0.9972], ["N", "2i", 0.2784, 0.2535, 0.9061], ["H", "2i", 0.144, 0.992, 0.195], ["H", "2i", 0.2379, 0.9045, 0.9576], ["H", "2i", 0.2398, 0.4926, 0.0728], ["H", "2i", 0.2997, 0.0287, 0.8065], ["H", "2i", 0.3013, 0.5227, 0.9051], ["S", "2i", 0.1626, 0.626, 0.3081], ["S", "2i", 0.3613, 0.8091, 0.5711]]}}, "notes_on_the_results": {"notes": ["DFT reaches this structure both by itself and after a learned potential has taken the relaxation's first steps. No distortion of lower symmetry was looked for, except any that an order of spins or orbitals brings, so the crystal may be unstable against one.", "Through its 5 O and 1 N, Cd1 shares an edge with 1 Cd, and corners with 1 C and 5 S. Through its 5 O and 1 N, Cd2 shares edges with 2 Cd, and corners with 2 C and 5 S. Through its 3 N, C1 shares corners with 1 Cd and 1 C (C–N–C 105°). Through its 3 N, C2 shares corners with 2 Cd and 1 C (C–N–C 105°). Through its 4 O, each S shares corners with 5 Cd.", "The relaxed crystal is itself among the listed phases, and the Materials Project or the COD lists a sample in its space group.", "No moments survive from a start with parallel spins.", "The band gap is indirect, from the zone-boundary point k = (0.5, 0, 0.5) to Γ. The least direct gap lies at Γ. Here k is in the reciprocal axes of the conventional cell."]}, "run_times": {"relaxation_and_ground_state": ["The learned potential PET-MAD, first guess at the structure, which DFT may not use (48 atoms): 31 s on 4 vCPUs (AMD EPYC).", "r²SCAN+rVV10 single point, 3 runs (48 atoms): from 15 s (24 k-points, spin-polarised) to 30 s (80 k-points) on 16 vCPUs (AMD EPYC), summing to 65 s.", "r²SCAN+rVV10 relaxation, 3 runs (48 atoms): from 19 s (12 k-points, 9 steps) to 39 s (24 k-points, 10 steps) on 16 vCPUs (AMD EPYC), summing to 97 s.", "r²SCAN+rVV10 single point with band energies, 2 runs (48 atoms, 24 k-points): 17 s (bands at 22 k-points) and 40 s (bands at 91 k-points) on 16 vCPUs (AMD EPYC).", "Together these used 60 vCPU-minutes."]}}